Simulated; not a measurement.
{"formula": "Fr4HgP2", "space_group": "R-3m", "property": "relaxed structure and formation energy", "method": {"name": "r²SCAN+rVV10", "program": "our DFT code", "known_error": "On compounds with a large volume per atom in our tests, it missed measured formation enthalpies by 0.06 eV per atom and volumes by 1.7% on average."}, "notes": ["A learned potential took the relaxation's first steps, and DFT finished it. No distortion of lower symmetry was looked for, except any that an order of spins or orbitals brings, so the crystal may be unstable against one.", "The values with spin–orbit coupling rest on a further run, with no atom moved. All the others leave it out. In our tests on six compounds, our DFT code and VASP differed by 0.01 eV per atom on average in the coupling's effect on the formation energy.", "The hull is built from a list of measured and predicted phases of these elements, in the same method. Most of those were relaxed by a learned potential and then loosely by DFT, which in a few left the potential's cell as it was.", "A label such as Fr1 counts that element's sites, in the structure's order.", "Our list of phases has no other structure of this formula, so none was compared.", "Nearly all the compounds of Fr from which the hull is built are copies of like elements' compounds, so a missing competing phase is likelier than usual.", "Francium has no stable isotope, so this crystal is radioactive.", "Without spin–orbit coupling, a narrow gap in r²SCAN+rVV10 of a compound of Sb, Te, Hg or Tl can be too wide as well as too narrow."], "caution": "Some of these results are doubtful; see the notes after them.", "values": {"formation_energy_eV_per_atom": -0.437, "energy_above_hull_meV_per_atom": 0, "band_gap_eV": 0.55, "gap_is_direct": false, "least_direct_gap_eV": 0.91, "density_g_per_cm3": 6.0, "volume_Å3_per_atom": 45.64, "magnetic_order": "none", "formation_energy_with_spin_orbit_eV_per_atom": -0.457, "band_gap_with_spin_orbit_eV": 0.57, "least_direct_gap_with_spin_orbit_eV": 0.84, "dimensions_of_bonding": 3, "is_polar": false, "nearest_neighbours_Å": {"Hg–P": 2.39, "Fr–P": 3.53}, "neighbours": {"Fr1": "4 P (1 at 3.53 and 3 at 3.78 Å) [FrP₄ tetrahedron]", "Fr2": "3 P at 3.76 Å [FrP₃, with angles of 112°]", "Hg": "2 P at 2.39 Å (180° apart)", "P": "1 Hg at 2.39 Å and 7 Fr (1 at 3.53, 3 at 3.76 and 3 at 3.78 Å) [PHgFr₇ cube]"}, "shortest_distances_of_other_pairs_Å": {"Fr–Hg": 3.84}, "lowest_mixture_of_other_formulas": [{"formula": "Fr4P3", "space_group": "Cmcm", "share_of_atoms": 0.667, "formation_energy_eV_per_atom": -0.473, "structure_is_by_analogy": true}, {"formula": "FrHg", "space_group": "Cmcm", "share_of_atoms": 0.286, "formation_energy_eV_per_atom": -0.232, "structure_is_by_analogy": true}, {"formula": "Fr", "share_of_atoms": 0.048}], "energy_above_that_mixture_meV_per_atom": -55}, "structure": {"cell": {"a": 6.241, "c": 28.419}, "sites": [["Fr", "6c", 0, 0, 0.2084], ["Fr", "6c", 0, 0, 0.3797], ["Hg", "3a", 0, 0, 0], ["P", "6c", 0, 0, 0.0842]], "relaxed_in": "r²SCAN+rVV10", "before_relaxation": {"source": "a guess, made by putting other elements into another crystal's structure, with its cell estimated from like compounds, by learned potentials and a fit to DFT's volumes", "space_group": "R-3m", "cell": {"a": 6.333, "c": 28.913}, "sites": [["Fr", "6c", 0, 0, 0.2073], ["Fr", "6c", 0, 0, 0.381], ["Hg", "3a", 0, 0, 0], ["P", "6c", 0, 0, 0.0845]]}}, "notes_on_the_results": {"notes": ["With a gap as narrow as this crystal's, r²SCAN+rVV10 can put the wrong valley lowest, as it does in Ge.", "The formation energy is relative to bcc Fr (a calculated form, as the solid has never been made), solid Hg and black P (measured enthalpies usually start from red P or else from white P, which lies higher).", "The relaxed crystal is itself among the listed phases, one built by analogy with a form of K₄HgP₂.", "No moments survive from a start with parallel spins.", "The band gap is indirect, from the zone-boundary point k = (0.5, 0, 0.5) to Γ. The least direct gap lies at Γ. Here k is in the reciprocal axes of the conventional cell."]}, "run_times": {"relaxation_and_ground_state": ["The learned potential PET-MAD, first guess at the structure, which DFT may not use (7 atoms): 14 s on 4 vCPUs (Intel Xeon).", "Our DFT code, r²SCAN+rVV10 single point, 3 runs (7 atoms): from 50 s (200 k-points) to 1.7 min (32 k-points, spin-polarised) on 4 vCPUs (Intel Xeon), summing to 3.5 min.", "Our DFT code, r²SCAN+rVV10 relaxation (7 atoms, 64 k-points, 7 steps): 4.8 min on 4 vCPUs (Intel Xeon).", "Our DFT code, r²SCAN+rVV10 relaxation (7 atoms, 196 k-points, 2 steps): 12 s on 16 vCPUs (AMD EPYC).", "Our DFT code, r²SCAN+rVV10 single point with band energies, 2 runs (7 atoms, 108 k-points): 71 s (bands at 9 k-points) and 82 s (bands at 49 k-points) on 4 vCPUs (Intel Xeon).", "Our DFT code, r²SCAN+rVV10+SOC single point with band energies (7 atoms, 49 k-points, bands at 9 k-points): 52 s on 16 vCPUs (Intel Xeon).", "Together these used 61 vCPU-minutes."]}}